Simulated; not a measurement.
{"formula": "Cs4AmO4", "space_group": "C2/m", "property": "effective masses", "method": {"name": "r²SCAN without spin–orbit coupling or phonons, as the bare bands' conductivity masses, averaged over each edge's carriers at 300 K", "program": "The DFT code and BoltzTraP2 26.3.1", "known_error": "We have no test on magnets or on bands as narrow as its electrons', whose masses depend strongly on the functional, and whose real carriers often hop as small polarons."}, "notes": ["A carrier's mass is the harmonic mean over directions.", "The distance to the next band is the least at one k-point, among the states within 0.1 eV of the edge.", "A density-of-states mass is that of one band with both spins which would hold as many carriers.", "The moments are held in their order, which a real crystal may have lost at 300 K. Another order, even of nearly the same energy, can halve or double a heavy mass.", "Values are capped at 50 mₑ. A heavier mass is only rough, and the interpolation's noise can make it far too light.", "In reality an actinide's 5f bands are much changed by spin–orbit coupling and by correlation, which are left out, so the figures for any edge that is made of them are only a rough guide.", "Coordinates of k are in the reciprocal axes of the conventional cell.", "The remaining notes are on the crystal's structure and ground state.", "Nearly all the compounds of Am from which the hull is built are copies of like elements' compounds, so a missing competing phase is likelier than usual.", "A partly filled 5f shell has several states in r²SCAN, and a calculation can end in one that is up to 0.1 eV per atom above the lowest, with another gap and another ranking of the magnetic orders. In our tests against measurement, r²SCAN bound trivalent americium too weakly, by about 0.8 eV for each Am atom, and tetravalent by 0.4. So it can make americium divalent where it really isn't.", "r²SCAN puts the filled 5f levels of americium too high and the empty ones too low, so the real gap may be much wider than r²SCAN's, as it was by 1.5 to 2 eV in our tests of three dioxides.", "r²SCAN can choose the wrong magnetic order, or give one to a crystal that really has none."], "caution": "Some of these results are doubtful; see the notes after them.", "values": {"electron_mass_mₑ": 4.3, "electron_masses_by_direction_mₑ": {"along b": 1.6, "at 3° from a": 26, "at 3° from the normal to the ab plane": "over 50"}, "electron_density_of_states_mass_mₑ": 4.9, "effective_density_of_conduction_states_at_300_K_per_cm3": 2.7e+20, "conduction_bottom_at": "near k = (0, 0.48, 0)", "distance_to_the_next_conduction_band_of_its_spin_eV": 0.31, "distance_to_the_conduction_bottom_of_the_other_spin_eV": 0.45, "hole_mass_mₑ": 1.5, "hole_masses_by_direction_mₑ": {"along b": 0.51, "along a": 44, "normal to the ab plane": "over 50"}, "hole_density_of_states_mass_mₑ": 3.5, "effective_density_of_valence_states_at_300_K_per_cm3": 1.6e+20, "valence_top_at": "Γ", "distance_to_the_next_valence_band_of_its_spin_eV": 0.8, "distance_to_the_valence_top_of_the_other_spin_eV": 1.84}, "structure": {"cell": {"a": 13.779, "b": 3.767, "c": 10.141, "beta": 121.23}, "sites": [["Cs", "4i", 0.2089, 0, 0.8093], ["Cs", "4i", 0.403, 0, 0.6201], ["Am", "2a", 0, 0, 0], ["O", "4i", 0.1483, 0, 0.2297], ["O", "4i", 0.4301, 0, 0.0661]], "relaxed_in": "r²SCAN", "starting_structure": "a guess, made by putting other elements into another crystal's structure, with its cell estimated from like compounds, by learned potentials and a fit to DFT's volumes"}, "ground_state": {"method": "r²SCAN", "program": "dft", "energy_above_hull_meV_per_atom": 0, "magnetic_order": "ferromagnetic", "kind_of_order_is_decided_in_this_method": false}, "notes_on_the_results": {"notes": ["Electrons, whose edge lies at a point near k = (0, 0.48, 0): 1.55 mₑ along b, 25.7 at 3° from a and 160 at 3° from the normal to the ab plane, with a harmonic mean of 4.34. Their density-of-states mass, that of one band with both spins which would hold as many carriers as all their valleys do, is 4.92 mₑ. At the edge's own wavevector, the next band of its spin lies 0.48 eV higher. Among the states within 0.1 eV of the edge, that vertical distance falls to about 0.31 eV. The other spin's edge lies about 0.45 eV higher.", "Holes, whose edge lies at Γ: 0.51 mₑ along b, 44.0 along a and 3500 normal to the ab plane, with a harmonic mean of 1.51. Their density-of-states mass, that of one band with both spins which would hold as many carriers as all their valleys do, is 3.47 mₑ. At the edge's own wavevector, the next band of its spin lies 0.93 eV lower. Among the states within 0.1 eV of the edge, that vertical distance falls to about 0.80 eV. The other spin's edge lies about 1.84 eV lower.", "HSE06 puts the conduction bottom at Γ, so the electrons' masses may differ from these.", "The gap of these bands, 0.33 eV, is well under HSE06's, 1.85, so their edges may be other states than the real ones, or have other shapes.", "The remaining notes are on the crystal's structure and ground state.", "The ground state's moments on americium are the spins alone, without the orbital moments that spin–orbit coupling brings. The real moments on americium, and their order, may be quite different, or they may vanish.", "The magnetic order is undecided, since the lowest states are too close to rank with confidence."]}, "run_times": {"this_property": ["r²SCAN single point with band energies, 6 runs (9 atoms, 240 k-points, spin-polarised): from 29 s (bands at 1 k-point) to 83 s (bands at 295 k-points) on 16 vCPUs (Intel Xeon), summing to 5.9 min.", "BoltzTraP2, band interpolation and Boltzmann transport (9 atoms, 4 bands, 580 irreducible k-points): 5 s on 4 vCPUs (AMD EPYC).", "Together these used 94 vCPU-minutes."]}}